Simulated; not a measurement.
{"material": "amorphous Ti₀.₉Al₀.₁O₁.₉₅ on Si", "family": "amorphous insulators on silicon, germanium and other cubic channels", "design": {"channel": "Si", "host": "Ti", "guest": "Al", "share": 0.1, "nitrogen": 0}, "what": "one periodic stack of amorphous Ti₀.₉Al₀.₁O₁.₉₅ and Si(001), with two interfaces", "formula": "Al4Ti36O94Si88", "method": "A stack is periodic, with two abrupt interfaces on Si(001), and has no native oxide, interlayer, hydrogen or fixed charge. The insulator has just enough extra anions to take the electrons of the faces' cut bonds. The insulator was melted and quenched between the faces by the learned potential PET-MAD, with every mass set to 25 u, under restraints that keep the channel whole, its back bonds free of anions, the anions apart and the film unpolarised. Then r²SCAN relaxed it for up to about eight steps at one k-point, with the channel's inner planes held, and lined up the two sides by the potentials at their atoms. The insulator's edges are medians over 6 cells of the glass alone, which PET-MAD quenched and r²SCAN relaxed. They are from PBE0 with 1/ε∞ of exact exchange, in one snapshot of PET-MAD's zero-point and 300 K vibrations. The channel's edges are HSE06's at r²SCAN's lattice, with the valence edge raised as spin–orbit coupling raises r²SCAN's. The code is our DFT code, but for the channel's lattice and spin–orbit shift and the glass's ε∞, which are VASP's.", "check_against_measurements": {"summary": "This method failed its check, against internal photoemission from one group on 12 channels and photoemission from seven groups on silicon. Between channels, a change in the insulator's conduction edge over the channel's valence edge was 0.68 eV off (root mean square), where 0.5 was allowed and predicting no change gives 0.70. A change of insulator was 0.69 eV off for electrons, against 0.64, and 0.87 for holes, against 0.92. Without silica, both were about twice as far off as predicting no change. Against internal photoemission, the conduction edges of insulators other than silica lay 0.5 eV too low on silicon, on average, and 0.5 eV too high on germanium. Barriers for holes were 0.7 eV too high on average, and Al₂O₃'s and HfO₂'s on silicon 0.9 to 2.3 eV too high. Nine of the alloy channels weren't compared, SiGe among them. The channel's gap, which the barrier for electrons subtracts, is unchecked, as are the density, the permittivity and the bonds.", "properties": {}}, "caveats": ["The potential feels no long-range field, and it sets where the ions near the interface end up, and so the interface's dipole. Melting eight pairs again in r²SCAN moved their mean barriers by up to 0.7 eV, and the standard errors leave that out.", "A stack has a gap if r²SCAN gives it over 0.3 eV at its one k-point. The others are averaged in, and the mean is unsound if they are the majority.", "By our own rule, a cell is partly crystallised if its cations' strongest Bragg peak is over half a perfect crystal's. Glassy ones have 0.15 to 0.4 of it, and some lie between.", "The hybrid's gaps of these glasses can miss those of real films by about 2 eV either way. Silica's is 9.9 eV against a measured 8.9 (Afanas'ev and Stesmans, 2000)."], "against_photoemission": "This very pair wasn't compared. In the check's TiO₂ on Si, the barrier for holes is 1.13 eV above one group's measured value. This design may miss by another amount.", "this_stack": {"electron_barrier_ev": 0.089, "hole_barrier_ev": 3.547, "r2scan_gap_at_one_k_point_ev": 0.264}, "mean_of_all_stacks": {"electron_barrier_ev": 0.201, "hole_barrier_ev": 3.436, "percent_with_a_gap": 50.0}, "partly_crystallised": false, "strongest_bragg_peak_of_the_cations": 0.25, "mean_atom_of_the_channel_faces": {"bonds_to_insulator_anions": 2.0, "bonds_to_insulator_cations": 0.0, "bonds_along_the_face": 0.0, "share_with_under_four_bonds": 0.0}, "largest_force_left_ev_angstrom": 0.069, "quench_ps": 13.8, "structure_from_learned_potential": {"lattice_angstrom": [[10.88, 0.0, 0.0], [0.0, 10.88, 0.0], [0.0, 0.0, 30.928]], "sites_fractional": [["Si", 0.0264, 0.0167, 0.4355], ["Si", 0.2205, 0.2307, 0.4365], ["Si", 0.0092, 0.5427, 0.4465], ["Si", 0.2204, 0.7519, 0.438], ["Si", 0.5023, 0.0164, 0.4371], ["Si", 0.7224, 0.217, 0.4434], ["Si", 0.513, 0.5213, 0.4416], ["Si", 0.7005, 0.7472, 0.4423], ["Si", 0.1104, 0.3853, 0.4004], ["Si", 0.3662, 0.1291, 0.3937], ["Si", 0.1243, 0.8808, 0.3886], ["Si", 0.3678, 0.6288, 0.3991], ["Si", 0.6245, 0.374, 0.4], ["Si", 0.8718, 0.1244, 0.3979], ["Si", 0.6095, 0.8778, 0.3923], ["Si", 0.8637, 0.6399, 0.4013], ["Si", 0.9952, 0.2531, 0.3538], ["Si", 0.2537, 0.0019, 0.3486], ["Si", 0.9928, 0.7485, 0.3518], ["Si", 0.2458, 0.499, 0.3543], ["Si", 0.5009, 0.2533, 0.3528], ["Si", 0.7498, 0.9986, 0.3523], ["Si", 0.4912, 0.7456, 0.3511], ["Si", 0.7504, 0.5014, 0.3552], ["Si", 0.125, 0.125, 0.3078], ["Si", 0.375, 0.375, 0.3078], ["Si", 0.125, 0.625, 0.3078], ["Si", 0.375, 0.875, 0.3078], ["Si", 0.625, 0.125, 0.3078], ["Si", 0.875, 0.375, 0.3078], ["Si", 0.625, 0.625, 0.3078], ["Si", 0.875, 0.875, 0.3078], ["Si", 0.0, 0.0, 0.2638], ["Si", 0.25, 0.25, 0.2638], ["Si", 0.0, 0.5, 0.2638], ["Si", 0.25, 0.75, 0.2638], ["Si", 0.5, 0.0, 0.2638], ["Si", 0.75, 0.25, 0.2638], ["Si", 0.5, 0.5, 0.2638], ["Si", 0.75, 0.75, 0.2638], ["Si", 0.125, 0.375, 0.2199], ["Si", 0.375, 0.125, 0.2199], ["Si", 0.125, 0.875, 0.2199], ["Si", 0.375, 0.625, 0.2199], ["Si", 0.625, 0.375, 0.2199], ["Si", 0.875, 0.125, 0.2199], ["Si", 0.625, 0.875, 0.2199], ["Si", 0.875, 0.625, 0.2199], ["Si", 0.0, 0.25, 0.1759], ["Si", 0.25, 0.0, 0.1759], ["Si", 0.0, 0.75, 0.1759], ["Si", 0.25, 0.5, 0.1759], ["Si", 0.5, 0.25, 0.1759], ["Si", 0.75, 0.0, 0.1759], ["Si", 0.5, 0.75, 0.1759], ["Si", 0.75, 0.5, 0.1759], ["Si", 0.125, 0.125, 0.1319], ["Si", 0.375, 0.375, 0.1319], ["Si", 0.125, 0.625, 0.1319], ["Si", 0.375, 0.875, 0.1319], ["Si", 0.625, 0.125, 0.1319], ["Si", 0.875, 0.375, 0.1319], ["Si", 0.625, 0.625, 0.1319], ["Si", 0.875, 0.875, 0.1319], ["Si", 0.0024, 0.9968, 0.0864], ["Si", 0.2518, 0.2494, 0.0869], ["Si", 0.0066, 0.4965, 0.0881], ["Si", 0.2517, 0.7477, 0.0865], ["Si", 0.506, 0.9927, 0.0892], ["Si", 0.7507, 0.2525, 0.0886], ["Si", 0.5001, 0.5011, 0.0855], ["Si", 0.7527, 0.7489, 0.0863], ["Si", 0.1332, 0.3778, 0.0411], ["Si", 0.3806, 0.1169, 0.0474], ["Si", 0.1282, 0.8718, 0.0411], ["Si", 0.3766, 0.6258, 0.0395], ["Si", 0.6338, 0.3806, 0.0426], ["Si", 0.8766, 0.1278, 0.0453], ["Si", 0.6298, 0.8747, 0.0415], ["Si", 0.8855, 0.6243, 0.0448], ["Si", 0.9847, 0.2677, 0.0015], ["Si", 0.279, 0.9779, 0.0003], ["Si", 0.0207, 0.7271, 0.9966], ["Si", 0.2321, 0.5233, 0.9929], ["Si", 0.524, 0.2262, 0.0069], ["Si", 0.7319, 0.03, 0.0003], ["Si", 0.486, 0.7714, 0.9963], ["Si", 0.7877, 0.4833, 0.9993], ["O", 0.548, 0.3993, 0.907], ["Ti", 0.3333, 0.455, 0.7993], ["O", 0.0846, 0.9297, 0.7876], ["O", 0.8617, 0.0726, 0.7539], ["O", 0.4031, 0.8956, 0.5627], ["O", 0.726, 0.4959, 0.6412], ["Ti", 0.3458, 0.4794, 0.6098], ["Ti", 0.2711, 0.2059, 0.8462], ["Ti", 0.1215, 0.6594, 0.6049], ["O", 0.1236, 0.6248, 0.9811], ["Ti", 0.0761, 0.9244, 0.849], ["Al", 0.9729, 0.3278, 0.8559], ["O", 0.1887, 0.0507, 0.8575], ["O", 0.3088, 0.3166, 0.6419], ["O", 0.3141, 0.6451, 0.5943], ["Ti", 0.0662, 0.8235, 0.5156], ["Ti", 0.6603, 0.4409, 0.7619], ["Ti", 0.709, 0.318, 0.6351], ["O", 0.7157, 0.8478, 0.773], ["Ti", 0.7662, 0.1618, 0.7901], ["Ti", 0.4199, 0.6752, 0.6839], ["Ti", 0.2964, 0.9717, 0.5276], ["Ti", 0.3216, 0.7313, 0.8514], ["O", 0.9092, 0.7643, 0.5297], ["O", 0.4159, 0.507, 0.6676], ["O", 0.7717, 0.5569, 0.954], ["Ti", 0.7391, 0.8859, 0.8315], ["O", 0.617, 0.6254, 0.4516], ["O", 0.7298, 0.2626, 0.5827], ["O", 0.6119, 0.1144, 0.4462], ["O", 0.1117, 0.6718, 0.5464], ["O", 0.3563, 0.2133, 0.7236], ["O", 0.2263, 0.3092, 0.7986], ["O", 0.3877, 0.3688, 0.8507], ["O", 0.1488, 0.7729, 0.8575], ["O", 0.9063, 0.8782, 0.8499], ["O", 0.8818, 0.3701, 0.9884], ["Ti", 0.3901, 0.3568, 0.9209], ["O", 0.7536, 0.5731, 0.5565], ["Ti", 0.6284, 0.5969, 0.5932], ["O", 0.6247, 0.1289, 0.9866], ["O", 0.2918, 0.4424, 0.7382], ["O", 0.723, 0.05, 0.8316], ["O", 0.8135, 0.3311, 0.751], ["Ti", 0.2169, 0.9288, 0.6598], ["Al", 0.2122, 0.2879, 0.7414], ["O", 0.2874, 0.4733, 0.9472], ["O", 0.4376, 0.2883, 0.9711], ["Al", 0.4295, 0.7693, 0.5995], ["O", 0.7209, 0.8282, 0.8931], ["O", 0.5065, 0.486, 0.585], ["O", 0.2339, 0.5658, 0.8292], ["Ti", 0.9173, 0.6066, 0.5445], ["O", 0.3483, 0.8239, 0.6499], ["O", 0.2209, 0.0353, 0.9571], ["O", 0.4466, 0.617, 0.8661], ["O", 0.0068, 0.4408, 0.8119], ["O", 0.0408, 0.2073, 0.9581], ["O", 0.6865, 0.8302, 0.4861], ["O", 0.1437, 0.9287, 0.5505], ["O", 0.5424, 0.7236, 0.9506], ["Ti", 0.1943, 0.7963, 0.7585], ["Ti", 0.1425, 0.538, 0.7015], ["O", 0.6479, 0.0269, 0.5439], ["O", 0.8683, 0.991, 0.6232], ["O", 0.568, 0.7448, 0.5638], ["O", 0.9458, 0.6239, 0.8691], ["O", 0.488, 0.9587, 0.7481], ["Ti", 0.9704, 0.3203, 0.7661], ["O", 0.4555, 0.4765, 0.4871], ["O", 0.3814, 0.8757, 0.9859], ["O", 0.0898, 0.8123, 0.6356], ["Ti", 0.0635, 0.6039, 0.827], ["O", 0.0425, 0.0437, 0.6747], ["O", 0.9848, 0.5871, 0.6947], ["O", 0.9504, 0.7791, 0.9533], ["O", 0.2343, 0.8349, 0.4826], ["Ti", 0.8203, 0.594, 0.6816], ["O", 0.5707, 0.8164, 0.8312], ["Ti", 0.5546, 0.7398, 0.8913], ["O", 0.9911, 0.9272, 0.475], ["Ti", 0.5591, 0.4627, 0.8526], ["Ti", 0.238, 0.2049, 0.6], ["O", 0.8095, 0.7439, 0.6571], ["Ti", 0.0149, 0.0169, 0.7393], ["Ti", 0.5523, 0.8208, 0.771], ["O", 0.7609, 0.2374, 0.4927], ["O", 0.9713, 0.5906, 0.6026], ["Ti", 0.9492, 0.1325, 0.6363], ["O", 0.6755, 0.3818, 0.82], ["O", 0.1051, 0.2608, 0.8754], ["O", 0.0836, 0.1778, 0.7492], ["O", 0.5208, 0.2483, 0.5275], ["O", 0.4018, 0.8277, 0.8873], ["O", 0.2659, 0.0664, 0.634], ["O", 0.2446, 0.6814, 0.7139], ["Ti", 0.4604, 0.1174, 0.7619], ["O", 0.2086, 0.9282, 0.7189], ["O", 0.9134, 0.2267, 0.8167], ["Ti", 0.8743, 0.8879, 0.9174], ["O", 0.2923, 0.1261, 0.5483], ["O", 0.2958, 0.2842, 0.4769], ["O", 0.128, 0.1194, 0.453], ["O", 0.1792, 0.528, 0.6441], ["O", 0.5331, 0.6952, 0.6392], ["O", 0.5531, 0.2672, 0.6503], ["Ti", 0.5792, 0.8908, 0.5269], ["Ti", 0.8168, 0.5458, 0.8968], ["O", 0.5637, 0.3835, 0.7215], ["O", 0.5077, 0.7025, 0.7301], ["O", 0.0717, 0.6825, 0.7764], ["O", 0.0804, 0.385, 0.7234], ["O", 0.3295, 0.7889, 0.7935], ["O", 0.3863, 0.1236, 0.8127], ["O", 0.6711, 0.5935, 0.8703], ["O", 0.611, 0.1806, 0.7663], ["O", 0.4972, 0.5012, 0.7917], ["O", 0.9504, 0.8698, 0.715], ["O", 0.3079, 0.2098, 0.9048], ["O", 0.842, 0.2423, 0.6602], ["O", 0.0129, 0.9957, 0.905], ["O", 0.1114, 0.6549, 0.4539], ["Al", 0.6693, 0.1897, 0.5366], ["O", 0.8642, 0.393, 0.8895], ["Ti", 0.4386, 0.3356, 0.6854], ["O", 0.7418, 0.5663, 0.7331], ["Ti", 0.3971, 0.345, 0.5184], ["Ti", 0.1311, 0.1236, 0.9181], ["O", 0.0728, 0.2034, 0.6025], ["O", 0.4551, 0.962, 0.4846], ["Ti", 0.9287, 0.8653, 0.6582], ["O", 0.9555, 0.5135, 0.4942], ["O", 0.7987, 0.9858, 0.9559], ["O", 0.2884, 0.3727, 0.5657]]}, "structure_after_r2scan": {"lattice_angstrom": [[10.88, 0.0, 0.0], [0.0, 10.88, 0.0], [0.0, 0.0, 30.928]], "sites_fractional": [["Si", 0.0281, 0.014, 0.4355], ["Si", 0.2208, 0.2276, 0.4359], ["Si", 0.0137, 0.5412, 0.4456], ["Si", 0.2243, 0.7486, 0.436], ["Si", 0.5059, 0.0132, 0.437], ["Si", 0.7234, 0.2153, 0.4429], ["Si", 0.5155, 0.5194, 0.4411], ["Si", 0.7036, 0.7424, 0.4414], ["Si", 0.1134, 0.3848, 0.4003], ["Si", 0.3671, 0.1258, 0.3943], ["Si", 0.1252, 0.8793, 0.3883], ["Si", 0.3704, 0.6254, 0.3986], ["Si", 0.6253, 0.372, 0.4], ["Si", 0.8723, 0.1218, 0.3985], ["Si", 0.6122, 0.8753, 0.3924], ["Si", 0.8658, 0.6369, 0.4015], ["Si", 0.9957, 0.2521, 0.3538], ["Si", 0.2537, 0.0014, 0.3484], ["Si", 0.993, 0.7474, 0.3516], ["Si", 0.2467, 0.4983, 0.3536], ["Si", 0.5005, 0.2517, 0.3528], ["Si", 0.7501, 0.9984, 0.352], ["Si", 0.492, 0.7455, 0.3508], ["Si", 0.7503, 0.5004, 0.3548], ["Si", 0.125, 0.125, 0.3078], ["Si", 0.375, 0.375, 0.3078], ["Si", 0.125, 0.625, 0.3078], ["Si", 0.375, 0.875, 0.3078], ["Si", 0.625, 0.125, 0.3078], ["Si", 0.875, 0.375, 0.3078], ["Si", 0.625, 0.625, 0.3078], ["Si", 0.875, 0.875, 0.3078], ["Si", 0.0, 0.0, 0.2638], ["Si", 0.25, 0.25, 0.2638], ["Si", 0.0, 0.5, 0.2638], ["Si", 0.25, 0.75, 0.2638], ["Si", 0.5, 0.0, 0.2638], ["Si", 0.75, 0.25, 0.2638], ["Si", 0.5, 0.5, 0.2638], ["Si", 0.75, 0.75, 0.2638], ["Si", 0.125, 0.375, 0.2199], ["Si", 0.375, 0.125, 0.2199], ["Si", 0.125, 0.875, 0.2199], ["Si", 0.375, 0.625, 0.2199], ["Si", 0.625, 0.375, 0.2199], ["Si", 0.875, 0.125, 0.2199], ["Si", 0.625, 0.875, 0.2199], ["Si", 0.875, 0.625, 0.2199], ["Si", 0.0, 0.25, 0.1759], ["Si", 0.25, 0.0, 0.1759], ["Si", 0.0, 0.75, 0.1759], ["Si", 0.25, 0.5, 0.1759], ["Si", 0.5, 0.25, 0.1759], ["Si", 0.75, 0.0, 0.1759], ["Si", 0.5, 0.75, 0.1759], ["Si", 0.75, 0.5, 0.1759], ["Si", 0.125, 0.125, 0.1319], ["Si", 0.375, 0.375, 0.1319], ["Si", 0.125, 0.625, 0.1319], ["Si", 0.375, 0.875, 0.1319], ["Si", 0.625, 0.125, 0.1319], ["Si", 0.875, 0.375, 0.1319], ["Si", 0.625, 0.625, 0.1319], ["Si", 0.875, 0.875, 0.1319], ["Si", 0.0027, 0.9963, 0.087], ["Si", 0.2524, 0.2487, 0.0873], ["Si", 0.0065, 0.4963, 0.0883], ["Si", 0.252, 0.7471, 0.0867], ["Si", 0.5057, 0.9926, 0.0893], ["Si", 0.7514, 0.2518, 0.0886], ["Si", 0.5009, 0.5001, 0.0859], ["Si", 0.753, 0.7485, 0.0869], ["Si", 0.1335, 0.3764, 0.0416], ["Si", 0.3793, 0.1161, 0.0474], ["Si", 0.1272, 0.8714, 0.0416], ["Si", 0.3775, 0.6245, 0.0398], ["Si", 0.6331, 0.3793, 0.0425], ["Si", 0.8775, 0.126, 0.0454], ["Si", 0.6303, 0.8737, 0.0419], ["Si", 0.8843, 0.6239, 0.045], ["Si", 0.9849, 0.2669, 0.0026], ["Si", 0.2786, 0.9758, 0.0014], ["Si", 0.0218, 0.7252, 0.9979], ["Si", 0.2315, 0.5226, 0.9948], ["Si", 0.5254, 0.2226, 0.0078], ["Si", 0.7322, 0.0283, 0.0015], ["Si", 0.4853, 0.7722, 0.9977], ["Si", 0.7887, 0.4807, 0.0005], ["O", 0.5475, 0.4011, 0.9098], ["Ti", 0.334, 0.4542, 0.8018], ["O", 0.0898, 0.9216, 0.7868], ["O", 0.869, 0.064, 0.7522], ["O", 0.4134, 0.8798, 0.5623], ["O", 0.7346, 0.4802, 0.6435], ["Ti", 0.3591, 0.4648, 0.6096], ["Ti", 0.2701, 0.1992, 0.8478], ["Ti", 0.1357, 0.6487, 0.6036], ["O", 0.1242, 0.6237, 0.9814], ["Ti", 0.0774, 0.9197, 0.8486], ["Al", 0.9695, 0.3218, 0.8558], ["O", 0.1923, 0.0437, 0.8577], ["O", 0.327, 0.3008, 0.6403], ["O", 0.3279, 0.6334, 0.5963], ["Ti", 0.0757, 0.8123, 0.5125], ["Ti", 0.6547, 0.4401, 0.7654], ["Ti", 0.7213, 0.3039, 0.6353], ["O", 0.7205, 0.8382, 0.7723], ["Ti", 0.7691, 0.1498, 0.788], ["Ti", 0.4256, 0.6612, 0.6837], ["Ti", 0.307, 0.9559, 0.5267], ["Ti", 0.3236, 0.7305, 0.8531], ["O", 0.9199, 0.7522, 0.5292], ["O", 0.4232, 0.4918, 0.6691], ["O", 0.7725, 0.5544, 0.9547], ["Ti", 0.7431, 0.8766, 0.831], ["O", 0.6184, 0.6232, 0.4532], ["O", 0.7305, 0.2529, 0.5824], ["O", 0.6127, 0.1128, 0.4479], ["O", 0.1243, 0.6576, 0.5457], ["O", 0.356, 0.208, 0.7254], ["O", 0.2357, 0.3063, 0.8005], ["O", 0.3897, 0.3703, 0.853], ["O", 0.1505, 0.7699, 0.859], ["O", 0.9091, 0.8696, 0.8493], ["O", 0.8828, 0.3688, 0.9883], ["Ti", 0.3884, 0.3549, 0.923], ["O", 0.7682, 0.5609, 0.5593], ["Ti", 0.6424, 0.587, 0.5944], ["O", 0.6258, 0.1267, 0.9867], ["O", 0.2838, 0.4431, 0.7406], ["O", 0.7265, 0.0399, 0.8303], ["O", 0.8101, 0.3249, 0.7515], ["Ti", 0.233, 0.9148, 0.6598], ["Al", 0.2135, 0.2837, 0.744], ["O", 0.2867, 0.4705, 0.9488], ["O", 0.4374, 0.2816, 0.9713], ["Al", 0.4436, 0.7568, 0.5998], ["O", 0.7214, 0.8262, 0.8929], ["O", 0.5185, 0.4743, 0.5873], ["O", 0.2323, 0.5602, 0.8324], ["Ti", 0.9318, 0.5967, 0.5444], ["O", 0.3655, 0.8147, 0.6504], ["O", 0.2178, 0.0308, 0.9577], ["O", 0.4451, 0.616, 0.8696], ["O", 0.0065, 0.4341, 0.8121], ["O", 0.0405, 0.2066, 0.9584], ["O", 0.6956, 0.8251, 0.4861], ["O", 0.1553, 0.912, 0.5495], ["O", 0.5426, 0.7251, 0.9513], ["Ti", 0.1978, 0.7884, 0.7577], ["Ti", 0.1475, 0.5272, 0.7015], ["O", 0.6549, 0.0199, 0.5442], ["O", 0.9012, 0.9726, 0.6261], ["O", 0.5829, 0.7342, 0.5657], ["O", 0.9471, 0.6182, 0.8697], ["O", 0.4867, 0.9485, 0.7503], ["Ti", 0.9675, 0.3171, 0.7663], ["O", 0.4577, 0.4734, 0.487], ["O", 0.381, 0.8751, 0.9858], ["O", 0.1087, 0.8012, 0.6349], ["Ti", 0.0647, 0.5997, 0.8278], ["O", 0.0647, 0.0752, 0.6807], ["O", 0.9876, 0.579, 0.6955], ["O", 0.9517, 0.7768, 0.9537], ["O", 0.245, 0.829, 0.4812], ["Ti", 0.8214, 0.5793, 0.6845], ["O", 0.5744, 0.8061, 0.8304], ["Ti", 0.5579, 0.7392, 0.8926], ["O", 0.9995, 0.9222, 0.4758], ["Ti", 0.5562, 0.4627, 0.8558], ["Ti", 0.2515, 0.1911, 0.5979], ["O", 0.8053, 0.7258, 0.6584], ["Ti", 0.0264, 0.0186, 0.7388], ["Ti", 0.5571, 0.8105, 0.7708], ["O", 0.7645, 0.2349, 0.4923], ["O", 0.982, 0.5892, 0.604], ["Ti", 0.9703, 0.1248, 0.6375], ["O", 0.6709, 0.3803, 0.822], ["O", 0.1022, 0.2526, 0.874], ["O", 0.0884, 0.1731, 0.7573], ["O", 0.5234, 0.2415, 0.5273], ["O", 0.4066, 0.8311, 0.8863], ["O", 0.2765, 0.0513, 0.6327], ["O", 0.2461, 0.6745, 0.7125], ["Ti", 0.46, 0.1084, 0.7634], ["O", 0.2192, 0.922, 0.7187], ["O", 0.9076, 0.2215, 0.8168], ["Ti", 0.8755, 0.8855, 0.9184], ["O", 0.3016, 0.1117, 0.5474], ["O", 0.2947, 0.279, 0.4774], ["O", 0.1268, 0.1187, 0.4529], ["O", 0.1868, 0.5143, 0.6447], ["O", 0.5431, 0.6795, 0.6406], ["O", 0.5713, 0.2512, 0.6564], ["Ti", 0.5889, 0.8832, 0.5267], ["Ti", 0.8176, 0.5411, 0.898], ["O", 0.5552, 0.3754, 0.7276], ["O", 0.5103, 0.6911, 0.7303], ["O", 0.0743, 0.6764, 0.7769], ["O", 0.0794, 0.3712, 0.7227], ["O", 0.3297, 0.7771, 0.7938], ["O", 0.393, 0.1209, 0.815], ["O", 0.6715, 0.5921, 0.8719], ["O", 0.6128, 0.1671, 0.7657], ["O", 0.4966, 0.507, 0.7944], ["O", 0.9715, 0.869, 0.7087], ["O", 0.3037, 0.2082, 0.9059], ["O", 0.8562, 0.2317, 0.659], ["O", 0.0121, 0.9928, 0.904], ["O", 0.1118, 0.6583, 0.4553], ["Al", 0.6721, 0.1832, 0.5351], ["O", 0.8623, 0.3877, 0.8898], ["Ti", 0.4476, 0.3205, 0.686], ["O", 0.7425, 0.5612, 0.7361], ["Ti", 0.4011, 0.3393, 0.5164], ["Ti", 0.1292, 0.1204, 0.9194], ["O", 0.0872, 0.194, 0.6009], ["O", 0.4635, 0.9541, 0.485], ["Ti", 0.938, 0.8332, 0.6552], ["O", 0.9655, 0.506, 0.494], ["O", 0.7994, 0.9817, 0.9569], ["O", 0.2973, 0.3629, 0.5655]]}, "definitions": "The barrier for holes is the channel's valence edge less the insulator's, and that for electrons is the insulator's conduction edge less the channel's. By our own rule, the glass's valence edge passes over one filled level for every 20 anions, which in oxides usually puts it 0.2 to 0.7 eV under the highest, and with nitrogen can put it further. Its conduction edge passes over up to as many empty levels that are spread over fewer than ten atoms.", "run_times": ["r²SCAN and HSE06 on the channel's crystal in our DFT code (8 atoms): 26 s on 16 vCPUs (Intel Xeon).", "melt, quench and vibrations of the glass with PET-MAD, 6 runs (106 atoms): 2,330 to 3,290 s each on 4 vCPUs (AMD EPYC).", "r²SCAN relaxation of the glass in our DFT code, 6 runs (106 atoms): 191 to 702 s each on 16 vCPUs (AMD EPYC, Intel Xeon).", "levels of the glass in our DFT code, once with HSE06 and twice with dielectric-dependent PBE0, 6 runs (106 atoms): 245 to 395 s each on 16 vCPUs (AMD EPYC).", "melt and quench of the insulator on the channel with PET-MAD, 10 runs (222 atoms): 589 to 4,146 s each on 16 vCPUs (AMD EPYC, Intel Xeon).", "r²SCAN relaxation of the stack in our DFT code, 10 runs (222 atoms): 184 to 561 s each on 16 vCPUs (AMD EPYC, Intel Xeon)."]}